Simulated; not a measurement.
{"formula": "SrTiO3", "space_group": "Pm-3m", "property": "a dopant's or impurity's charge states, levels and formation energy", "of": {"defect": "Pt on Sr's site"}, "series": ["Guests on Sr's site in SrTiO3 (Pm-3m)", "Pt on Sr's site in different crystals"], "results": {"r²SCAN": {"method": {"name": "r²SCAN supercell at one k-point, searched from several starting structures in PBEsol, corrected for its size, and set against HSE06's band edges", "program": "VASP 6.6.1 for the supercells and the alignment of the band edges, and our DFT code for the host's permittivities, gap in HSE06 and competing phases, with our own scripts for the search, the relaxations and the size correction", "known_error": "As it's run here, against 33 measured levels of 4d and 5d metals on a site (21 in Si or Ge), this method was 0.18 eV off on average, or 14% of the gap (35% at worst), and mostly too high, where guessing mid-gap is 26% off. Any that it didn't find in the gap (5) count as at its edge. That passed our mark. The tests of the method as it's run here weren't blind: the calculation, and our rules for which values count, were refined after results on those cases had been seen, though nothing was fitted to them. Formation energies were checked only for 8 interstitial 3d metals in Si, and were 0.43 eV (16%) from measured ones on average, and mostly too low.", "formation_energies": "They are VASP's, all lowered by 0.18 eV, which is our DFT code's difference from it on single points at a charge of 0, each with its own elements. That is because VASP's PAW files here are lighter. At a charge of +6 the shifted energy still lies about 0.18 eV above our DFT code's."}, "values": {"host_band_gap_in_HSE06_eV": 3.33, "stable_charges": null, "transition_levels": [{"charges": "+6/+5", "above_valence_band_eV": 0.28, "below_conduction_band_eV": 3.05}, {"charges": "+5/+4", "above_valence_band_eV": null, "below_conduction_band_eV": null}, {"charges": "+4/+2", "above_valence_band_eV": null, "below_conduction_band_eV": null}, {"charges": "+2/+1", "above_valence_band_eV": 1.45, "below_conduction_band_eV": 1.88}, {"charges": "+1/0", "above_valence_band_eV": 1.59, "below_conduction_band_eV": 1.74}], "formation_energy_with_fermi_level_at_valence_band_top_eV": {"+6": -3.71, "+5": -3.43, "+4": null, "+2": -1.14, "+1": 0.32, "0": 1.9}, "formation_energy_with_fermi_level_in_mid_gap_eV": 1.9, "growth_for_these_energies": {"favours_the_defect": "most", "chemical_potentials_from_elements_at_0_K_eV": {"Pt": 0.0, "Sr": -6.15}, "in_equilibrium_with": ["O₂ gas at 1000 K and 1 bar", "elemental Pt", "solid TiO₂ from the Materials Project"]}, "unpaired_electrons": {"+6": 2, "+5": 1, "+4": 0, "+2": 0, "+1": 1, "0": 0}}, "bader_charges": {"method": "Bader's partition of r²SCAN's density in our DFT code, on VASP's structures and spins, in units of e. They are usually much smaller than formal charges.", "by_the_cell's_charge": {"+6": {"guest": 1.84, "atom_that_it_replaces": 1.63, "nearest_neighbours": [{"element": "O", "count": 6, "mean_charge": -0.94, "in_the_perfect_crystal": -1.32}]}, "+5": {"guest": 1.66, "atom_that_it_replaces": 1.63, "nearest_neighbours": [{"element": "O", "count": 6, "mean_charge": -1.0, "in_the_perfect_crystal": -1.32}]}, "+2": {"guest": 1.5, "atom_that_it_replaces": 1.63, "nearest_neighbours": [{"element": "O", "count": 5, "mean_charge": -1.14, "in_the_perfect_crystal": -1.32}]}, "+1": {"guest": 1.2, "atom_that_it_replaces": 1.63, "nearest_neighbours": [{"element": "O", "count": 5, "mean_charge": -1.2, "in_the_perfect_crystal": -1.32}]}, "0": {"guest": 0.78, "atom_that_it_replaces": 1.63, "nearest_neighbours": [{"element": "O", "count": 4, "mean_charge": -1.21, "in_the_perfect_crystal": -1.32}]}}}, "second_code": {"method": "Our DFT code repeated the stable states in r²SCAN as single points on VASP's structures and spins, with its own PAW files and its own energies of the elements. It then searched each for a lower electronic state, with the spin free and the atoms held. The structures, the band edges, any change in a larger supercell and any hydrogen-like estimate are taken from the first calculation, so those aren't checked.", "levels_above_valence_band": {"(+6/+5)": {"VASP_eV": 0.28, "dft_eV": 0.32, "difference_as_percent_of_the_gap": 1.1}, "(+2/+1)": {"VASP_eV": 1.45, "dft_eV": 1.53, "difference_as_percent_of_the_gap": 2.2}, "(+1/0)": {"VASP_eV": 1.59, "dft_eV": 1.51, "difference_as_percent_of_the_gap": -2.3}}, "formation_energy_from_the_elements_in_mid_gap": {"VASP_eV": 8.24, "dft_eV": 8.06, "difference_as_percent": -2.2}, "search_by_charge": {"+6": "It found no state more than 0.05 eV lower.", "+5": "It found no state more than 0.05 eV lower.", "+2": "It found no state more than 0.05 eV lower.", "+1": "It found no state more than 0.05 eV lower.", "0": "It found no state more than 0.05 eV lower."}}, "g0w0": {"method": "Our DFT code ran G₀W₀ from r²SCAN, without spin–orbit coupling, on the host's own cell, with a k-mesh of 4×4×4, and on the defect's closed shells, with the supercell's 60 sites and one k-point. A closed shell's quasiparticle gives the level with the atoms held, and our own code corrects that for the cell's size, taking its charge as a point. VASP's energy of the relaxation that follows is added where an electron leaves, and subtracted where one arrives. A level that takes several electrons at once is the mean of its steps. These levels weren't converged in the cell's size or checked against measurements, and a d or f level can depend strongly on the functional from which G₀W₀ starts.", "host's_gap_eV": 3.41, "levels": {"(+2/+1)": {"r²SCAN's_level_as_percent_of_HSE06's_gap": 44, "G₀W₀'s_level_above_its_valence_band_eV": 1.24, "as_percent_of_its_gap": 36, "steps": [{"from_charge": 2, "to_charge": 1, "G₀W₀'s_level_with_the_atoms_held_eV": 2.42, "r²SCAN's_relaxation_energy_eV": 1.18}]}, "(+1/0)": {"r²SCAN's_level_as_percent_of_HSE06's_gap": 48, "as_percent_of_its_gap": 36, "steps": [{"from_charge": 0, "to_charge": 1, "G₀W₀'s_level_with_the_atoms_held_eV": 0.0, "doubt": "Relaxed from its copy nearest the initial structure, the final state lies 0.14 eV higher in this supercell, so the relaxation energy is unsure by at least that difference."}]}}}}, "HSE06": {"method": {"name": "HSE06 supercell at one k-point, with the atoms relaxed from where r²SCAN left them after a search in PBEsol, and corrected for its size", "program": "Our DFT code, after the semilocal runs in VASP 6.6.1, with our own scripts for the search, the relaxations and the size correction", "known_error": "As it's run here, against 33 measured levels of 4d and 5d metals on a site (21 in Si or Ge), this method was 0.12 eV off on average, or 10% of the gap (32% at worst), and mostly too high, where guessing mid-gap is 26% off. Any that it didn't find in the gap (6) count as at its edge. That passed our mark. The tests of the method as it's run here weren't blind: the calculation, and our rules for which values count, were refined after results on those cases had been seen, though nothing was fitted to them."}, "values": {"host_band_gap_eV": 3.33, "stable_charges": null, "transition_levels": [{"charges": "+6/+5", "above_valence_band_eV": 0.05, "below_conduction_band_eV": 3.28}, {"charges": "+5/+2", "above_valence_band_eV": null, "below_conduction_band_eV": null}, {"charges": "+2/0", "above_valence_band_eV": 1.39, "below_conduction_band_eV": 1.94}]}}, "DD-RSH-CAM": {"method": {"name": "DD-RSH-CAM supercell at one k-point, with the atoms relaxed from where r²SCAN left them after a search in PBEsol, and corrected for its size", "program": "Our DFT code, after the semilocal runs in VASP 6.6.1, with our own scripts for the search, the relaxations and the size correction", "known_error": "As it's run here, against 31 measured levels of 4d and 5d metals on a site (21 in Si or Ge), this method was 0.17 eV off on average, or 13% of the gap (32% at worst), and mostly too high, where guessing mid-gap is 25% off. Any that it didn't find in the gap (6) count as at its edge. That passed our mark. It gave no value for 2 more. The tests of the method as it's run here weren't blind: the calculation, and our rules for which values count, were refined after results on those cases had been seen, though nothing was fitted to them."}, "values": {"host_band_gap_eV": 4.27, "stable_charges": null, "transition_levels": [{"charges": "+6/+5", "above_valence_band_eV": 0.58, "below_conduction_band_eV": 3.69}, {"charges": "+5/+2", "above_valence_band_eV": null, "below_conduction_band_eV": null}, {"charges": "+2/0", "above_valence_band_eV": 1.75, "below_conduction_band_eV": 2.52}]}}}, "formation_energy_from_the_elements_in_mid_gap": {"about": "The guest comes from its element at 0 K, and any atom that it replaces returns to its own, so no compound limits their chemical potentials. The Fermi level is in the middle of HSE06's gap, and each method has its own lowest charge there. The elements have r²SCAN's structures and magnetic orders in each method, but for weak moments and moves worth under 0.05 eV, and any change that r²SCAN found in a larger supercell is added in each. Unless it's noted otherwise, the r²SCAN and rev-vdW-DF2 values are VASP's, shifted by our DFT code's difference from it on single points in r²SCAN. The HSE06 value comes from the same code and supercells as its levels, with no dispersion forces. The rev-vdW-DF2 value comes from single points in VASP on r²SCAN's structures and spins, at each charge within 0.5 eV of the lowest in r²SCAN. HSE06's and rev-vdW-DF2's formation energies haven't been checked against measurements.", "r²SCAN": {"program": "VASP, shifted towards our DFT code", "charge": 0, "energy_eV": 8.06}, "HSE06": {"no_value": "It isn't settled in this method."}, "rev-vdW-DF2": {"program": "VASP, shifted towards our DFT code", "charge": 0, "energy_eV": 8.01}, "agreement": {"on_the_sign": "they agree", "spread_eV": 0.05, "spread_as_percent_of_the_mean_size": 1}}, "explaining_quantities": {"about": "These are for the first supercell, and the charges that came out stable, except those whose energy is only an estimate. Each functional relaxes from the last one's structure, and stops once it's predicted to gain under 8 meV more (16 in r²SCAN, after its first step), so distances may be a few hundredths of an Å off its own minimum, or still the last one's. One k-point can split bonds that should be equal, by as much as 6% for a soft centre in a narrow gap, and so a splitting of that size doesn't show a real distortion. A guest's move off its site may be false too. Orbitals are Kohn–Sham ones at the supercell's one k-point, which misses the band edges, and count from that functional's own valence-band top with no correction for the cell's charge, so they aren't transition levels. The nearest atoms needn't all be bonded.", "host_band_edges_on_r²SCAN's_structure_with_the_mean_potentials_aligned": {"r²SCAN": {"valence_band_top_eV": 0.0, "conduction_band_bottom_eV": 2.24}, "HSE06": {"valence_band_top_eV": -0.7, "conduction_band_bottom_eV": 2.63}}, "r²SCAN": {"moments_and_shares": "within VASP's atomic spheres", "nearest_atoms_of_the_replaced_atom_Å": {"O": [2.76, 2.76, 2.76, 2.76, 2.76, 2.76, 2.76, 2.76, 2.76, 2.76, 2.76, 2.76]}, "by_charge": {"+6": {"is_settled": false, "nearest_atoms_Å": {"O": [1.97, 1.97, 2.0, 2.0, 2.0, 2.14, 2.82, 2.96, 3.26], "Ti": [2.85, 3.14, 3.25]}, "guest_off_its_site_Å": 0.82, "largest_move_of_a_host_atom_Å": 1.75, "the_cell's_moment_μB": 2, "moment_on_the_guest_μB": 0.47, "highest_filled_orbital": {"eV": -0.28, "percent_on_the_guest": 4}, "lowest_empty_orbital": {"eV": 0.11, "percent_on_the_guest": 25}}, "+5": {"is_settled": false, "nearest_atoms_Å": {"O": [1.96, 2.03, 2.03, 2.04, 2.06, 2.13, 3.11, 3.14, 3.16], "Ti": [2.84, 2.84], "Sr": [3.33]}, "guest_off_its_site_Å": 0.92, "largest_move_of_a_host_atom_Å": 1.73, "the_cell's_moment_μB": 1, "moment_on_the_guest_μB": 0.18, "highest_filled_orbital": {"eV": -0.3, "percent_on_the_guest": 6}, "lowest_empty_orbital": {"eV": 0.37, "percent_on_the_guest": 21}}, "+2": {"is_settled": false, "nearest_atoms_Å": {"O": [1.91, 2.05, 2.05, 2.05, 2.05, 3.15, 3.16, 3.5], "Ti": [2.83, 2.84], "Sr": [3.34, 3.35]}, "guest_off_its_site_Å": 1.01, "largest_move_of_a_host_atom_Å": 0.4, "the_cell's_moment_μB": 0, "highest_filled_orbital": {"eV": -0.36, "percent_on_the_guest": 2}, "lowest_empty_orbital": {"eV": 1.28, "percent_on_the_guest": 58}}, "+1": {"is_settled": false, "nearest_atoms_Å": {"O": [2.06, 2.07, 2.07, 2.07, 2.16, 3.17, 3.18], "Ti": [2.8, 2.8, 3.49], "Sr": [3.34, 3.35]}, "guest_off_its_site_Å": 0.98, "largest_move_of_a_host_atom_Å": 0.4, "the_cell's_moment_μB": 1, "moment_on_the_guest_μB": 0.58, "highest_filled_orbital": {"eV": 0.41, "percent_on_the_guest": 55}, "lowest_empty_orbital": {"eV": 2.05, "percent_on_the_guest": 62}}, "0": {"is_settled": false, "nearest_atoms_Å": {"O": [2.03, 2.04, 2.04, 2.05, 3.3, 3.32, 3.33], "Sr": [2.76], "Ti": [2.82, 2.87, 2.9, 2.9]}, "guest_off_its_site_Å": 1.55, "largest_move_of_a_host_atom_Å": 0.4, "the_cell's_moment_μB": 0, "highest_filled_orbital": {"eV": 0.24, "percent_on_the_guest": 58}, "lowest_empty_orbital": {"eV": 2.68, "percent_on_the_guest": 1}}}}, "HSE06": {"moments_and_shares": "Hirshfeld's and Voronoi's, in our DFT code", "nearest_atoms_of_the_replaced_atom_Å": {"O": [2.76, 2.76, 2.76, 2.76, 2.76, 2.76, 2.76, 2.76, 2.76, 2.76, 2.76, 2.76]}, "by_charge": {"+6": {"is_settled": false, "nearest_atoms_Å": {"O": [1.94, 1.97, 1.98, 1.98, 1.99, 2.13, 2.78, 2.98, 3.28], "Ti": [2.82, 3.15, 3.22]}, "guest_off_its_site_Å": 0.88, "largest_move_of_a_host_atom_Å": 1.79, "the_cell's_moment_μB": 2, "moment_on_the_guest_μB": 0.36, "highest_filled_orbital": {"eV": -0.25, "percent_on_the_guest": 4}, "lowest_empty_orbital": {"eV": 1.5, "percent_on_the_guest": 18}}, "+5": {"is_settled": false, "nearest_atoms_Å": {"O": [1.94, 2.01, 2.03, 2.05, 2.05, 2.09, 3.1, 3.13, 3.19], "Ti": [2.81, 2.82], "Sr": [3.31]}, "guest_off_its_site_Å": 0.97, "largest_move_of_a_host_atom_Å": 1.77, "the_cell's_moment_μB": 1, "moment_on_the_guest_μB": 0.08, "highest_filled_orbital": {"eV": -0.28, "percent_on_the_guest": 7}, "lowest_empty_orbital": {"eV": 1.95, "percent_on_the_guest": 8}}, "+2": {"is_settled": false, "nearest_atoms_Å": {"O": [1.89, 2.03, 2.03, 2.03, 2.04, 3.17, 3.18], "Ti": [2.83, 2.83, 3.5], "Sr": [3.34, 3.35]}, "guest_off_its_site_Å": 1.03, "largest_move_of_a_host_atom_Å": 0.44, "the_cell's_moment_μB": 0, "highest_filled_orbital": {"eV": -0.41, "percent_on_the_guest": 2}, "lowest_empty_orbital": {"eV": 2.63, "percent_on_the_guest": 54}}, "0": {"is_settled": false, "nearest_atoms_Å": {"O": [2.02, 2.02, 2.02, 2.03, 3.31, 3.33, 3.34], "Sr": [2.78], "Ti": [2.84, 2.88, 2.9, 2.9]}, "guest_off_its_site_Å": 1.58, "largest_move_of_a_host_atom_Å": 0.45, "the_cell's_moment_μB": 0, "highest_filled_orbital": {"eV": 0.23, "percent_on_the_guest": 49}, "lowest_empty_orbital": {"eV": 3.85, "percent_on_the_guest": 1}}}}, "DD-RSH-CAM": {"moments_and_shares": "Hirshfeld's and Voronoi's, in our DFT code", "nearest_atoms_of_the_replaced_atom_Å": {"O": [2.76, 2.76, 2.76, 2.76, 2.76, 2.76, 2.76, 2.76, 2.76, 2.76, 2.76, 2.76]}, "by_charge": {"+6": {"is_settled": false, "nearest_atoms_Å": {"O": [1.95, 1.97, 1.98, 1.99, 1.99, 2.18, 2.79, 2.97, 3.29], "Ti": [2.79, 3.17, 3.19]}, "guest_off_its_site_Å": 0.9, "largest_move_of_a_host_atom_Å": 1.81, "the_cell's_moment_μB": 2, "moment_on_the_guest_μB": 0.16, "highest_filled_orbital": {"eV": -0.24, "percent_on_the_guest": 4}, "lowest_empty_orbital": {"eV": 2.85, "percent_on_the_guest": 7}}, "+5": {"is_settled": false, "nearest_atoms_Å": {"O": [1.92, 2.01, 2.03, 2.05, 2.09, 2.09, 3.12, 3.13, 3.19], "Ti": [2.8, 2.82], "Sr": [3.3]}, "guest_off_its_site_Å": 0.98, "largest_move_of_a_host_atom_Å": 1.78, "the_cell's_moment_μB": 1, "moment_on_the_guest_μB": 0.04, "highest_filled_orbital": {"eV": -0.29, "percent_on_the_guest": 3}, "lowest_empty_orbital": {"eV": 3.25, "percent_on_the_guest": 5}}, "+2": {"is_settled": false, "nearest_atoms_Å": {"O": [1.88, 2.02, 2.02, 2.02, 2.02, 3.18, 3.18], "Ti": [2.82, 2.82, 3.52], "Sr": [3.33, 3.35]}, "guest_off_its_site_Å": 1.05, "largest_move_of_a_host_atom_Å": 0.43, "the_cell's_moment_μB": 0, "highest_filled_orbital": {"eV": -0.38, "percent_on_the_guest": 1}, "lowest_empty_orbital": {"eV": 3.55, "percent_on_the_guest": 53}}, "0": {"is_settled": false, "nearest_atoms_Å": {"O": [2.01, 2.02, 2.02, 2.02, 3.31, 3.34, 3.35], "Sr": [2.78], "Ti": [2.86, 2.89, 2.89, 2.9]}, "guest_off_its_site_Å": 1.59, "largest_move_of_a_host_atom_Å": 0.46, "the_cell's_moment_μB": 0, "highest_filled_orbital": {"eV": 0.19, "percent_on_the_guest": 48}, "lowest_empty_orbital": {"eV": 4.79, "percent_on_the_guest": 1}}}}}, "structure": {"host": {"relaxed_in": "r²SCAN", "relaxed_by": "our DFT code", "cell": {"a": 3.907}, "sites": [["Sr", "1a", 0, 0, 0], ["Ti", "1b", 0.5, 0.5, 0.5], ["O", "3c", 0, 0.5, 0.5]], "starting_structure": "a measured one from the Crystallography Open Database"}, "defect_in_r²SCAN": {"supercell_vectors_Å": [[3.907, 7.813, 3.907], [3.907, 3.907, -7.813], [-3.907, 7.813, -3.907]], "the_16_nearest_atoms_from_the_guest_by_charge_Å": {"+6, not settled": [["O", -1.02, 1.66, -0.23], ["O", 0.94, 0.59, 1.63], ["O", 1.46, 0.61, -1.22], ["O", 1.23, -1.55, 0.27], ["O", -0.44, -0.99, -1.69], ["O", -1.87, -1.0, 0.32], ["O", -0.55, 2.39, -1.39], ["Ti", 1.6, -1.45, -1.86], ["O", -0.47, -1.45, 2.53], ["Ti", 1.46, -1.5, 2.34], ["Ti", -2.45, -1.27, -1.7], ["O", 1.57, 2.84, 0.28], ["O", -2.63, 0.66, -1.83], ["Sr", -0.55, -3.35, 0.25], ["O", -2.42, 0.68, 2.36], ["Ti", 1.59, 2.67, -1.65]], "+5, not settled": [["O", 1.32, -0.05, -1.45], ["O", -1.1, 0.49, 1.64], ["O", 1.08, 1.59, 0.68], ["O", 1.1, -1.6, 0.63], ["O", -0.69, 1.58, -1.13], ["O", -0.7, -1.64, -1.16], ["Ti", 1.34, 2.02, -1.47], ["Ti", 1.24, -2.12, -1.43], ["O", 1.28, -0.03, 2.83], ["O", -2.29, -0.02, 2.16], ["O", -2.87, -0.05, -1.31], ["Sr", 3.27, -0.03, 0.66], ["Sr", -0.72, -0.07, -3.29], ["O", -0.7, -2.15, 2.65], ["Ti", -2.72, 1.83, -1.31], ["Ti", 1.26, -2.0, 2.63]], "+2, not settled": [["O", 1.36, 1.34, 0.0], ["O", -0.71, 1.09, 1.59], ["O", 1.09, -0.71, 1.58], ["O", -0.7, 1.1, -1.58], ["O", 1.08, -0.71, -1.59], ["Ti", 1.33, 1.32, -2.12], ["Ti", 1.34, 1.33, 2.12], ["O", 1.18, -2.92, 0.0], ["O", -2.93, 1.16, -0.01], ["Sr", -0.7, 3.26, 0.01], ["Sr", 3.28, -0.72, 0.0], ["O", -2.71, -0.73, -2.1], ["Ti", 1.21, -2.72, -1.87], ["Ti", -2.71, 1.2, -1.9], ["O", -2.74, -0.74, 2.09], ["O", -0.73, -2.75, 2.09]], "+1, not settled": [["O", -0.71, 1.11, 1.59], ["O", 1.12, -0.7, 1.59], ["O", -0.7, 1.14, -1.59], ["O", 1.11, -0.7, -1.6], ["O", 1.55, 1.51, -0.01], ["Ti", 1.36, 1.35, 2.04], ["Ti", 1.36, 1.35, -2.05], ["O", 1.2, -2.93, 0.0], ["O", -2.95, 1.18, 0.0], ["Sr", -0.66, 3.27, 0.02], ["Sr", 3.28, -0.68, 0.01], ["Ti", -2.67, 1.23, -1.87], ["Ti", 1.25, -2.68, -1.86], ["O", -2.7, -0.71, -2.1], ["O", -0.71, -2.74, -2.08], ["O", -0.71, -2.73, 2.11]], "0, not settled": [["O", -0.21, -0.01, -2.02], ["O", -0.22, -2.03, -0.01], ["O", -0.18, 2.03, -0.02], ["O", -0.2, -0.01, 2.04], ["Sr", -2.76, -0.01, -0.03], ["Ti", -0.43, 1.98, 1.96], ["Ti", -0.42, -2.02, 2.0], ["Ti", -0.44, -2.03, -2.03], ["Ti", -0.42, 2.01, -2.05], ["O", 1.57, -2.05, -2.06], ["O", 1.59, -2.07, 2.04], ["O", 1.58, 2.05, 2.09], ["O", 1.59, 2.05, -2.09], ["O", -2.3, 1.88, 1.84], ["O", -2.31, 1.89, -1.89], ["O", -2.31, -1.92, 1.89]]}}}, "notes": {"on all the methods": ["The perfect crystal gains by a distortion that a defect or a carrier set off in another calculation, so it is probably unstable at 0 K. These numbers count from the undistorted form, and a state whose cell has taken up that distortion comes out too low.", "Charges from +6 to 0 were calculated, in a supercell of 60 atoms whose images lie 9.6 Å apart. There, at one mean-value k-point, away from Γ, VASP relaxed 132 defect structures with PBEsol, and then, with r²SCAN, the best at each charge that the defect held. A relaxation stops, often at its first step in the second functional, once it is predicted to gain under 4 meV more in the first or 8 meV in the second (16 after its first step), and that gain is counted. One that runs out of steps may have up to 50 meV left. The size correction (after Kumagai and Oba) uses a static permittivity taken as over 200. In our DFT code's perturbation theory with r²SCAN a polar vibration is imaginary, at 91i cm⁻¹, so the crystal has no static permittivity of its own, and that vibration is taken as real and very soft. Of the structures in PBEsol, 72 began from random distortions, at charges of +6, +5, +4, +2, +1 and 0, and 24 of these came to no usable end. Where PBEsol left other forms near the best there, the lowest few were relaxed in r²SCAN too. Last, nine in PBEsol began from the best structure of a nearby charge. That stage, with its finds carried to nearby charges, lowered the first supercell's own state by 0.63 eV at +6, 0.69 eV at +5, 0.27 eV at +4, 0.39 eV at +3, 0.42 eV at +2 and 0.44 eV at +1. Afterwards the best structure was relaxed again in r²SCAN with another net moment: 0 μB at +2. Such starting structures were picked by the spins that a hybrid or a second code had found in a first pass, by close d orbitals, or by the next charge's new spin. That gave a lower state, in the first supercell by 0.81 eV at +2 (from 2 to 0 μB).", "With r²SCAN, VASP also ran the states that are stable or nearly so in a larger supercell, of 130 atoms whose images lie 12.4 Å apart, but at a charge of +6, a carrier that was held in the first cell didn't stay localised there by our test, which can be too strict. So they all keep the first cell's energies, of which that state's is less sure than usual.", "Only the nearest neighbours are listed, so longer bonds may be left out.", "Every value leaves out spin–orbit coupling, which in r²SCAN narrows the host's gap by 0.02 eV (1%). It is strong in the 5d shell of Pt, so any level or spin that involves that shell is less sure.", "The host was relaxed with its symmetry kept. On a coarser k-mesh that both codes took, VASP's gap with the supercell's PAW files differs from our DFT code's in HSE06 by −0.077 eV (−2.3%), and in DD-RSH-CAM by −0.089 eV (−2.1%). The conduction-band bottom is set by our DFT code's gap, so depths below it from VASP's cells would change by as much against VASP's own.", "DD-RSH-CAM's share of exact exchange comes from the electronic permittivity in r²SCAN, and wasn't made self-consistent. Fitted to the screening in the random-phase approximation on r²SCAN's bands, its inverse range is 1.43 Å⁻¹.", "The search can still miss a lower structure. In 91 settled defects of a random sample, twelve further random starting structures at each charge that they held lowered the least energy at some Fermi level by over 0.1 eV in 11, in r²SCAN's first supercell. The median of those falls was 0.4 eV (17% of the gap), and the largest 1.9 eV. Counting unstable charges too, 27 of 424 states fell by over 0.1 eV. This record's values include no such further random structures.", "At a charge of +4, +3, +2 and +1, the stage with random starts replaced the search's earlier state, for a gain of under 0.5 eV. That earlier state didn't go on to any larger supercell or hybrid, where it could be the lower. ", "To scale any error here, 0.1 eV is 3% of this crystal's gap in HSE06. The tests and other runs of ours that the methods' notes cite mostly used earlier builds of the programs."], "on r²SCAN": ["Aligned by the mean electrostatic potential, HSE06's valence-band top lies 0.70 eV below r²SCAN's, and its conduction-band bottom 0.39 eV above r²SCAN's, whose gap is 2.24 eV with the supercell's settings. Unless it is said below, a deep level stays put while those edges move, so its depth changes by that edge's shift.", "At a charge of +2, it has 5 O at 1.91 to 2.05 Å, where Sr had 12 O at 2.76 Å (of which 7 O are now 3.15 to 3.68 Å away), and lies 1.0 Å off the site. At a charge of +1, with one unpaired electron and 91% of the atoms' spin on one Pt and one O, it has 5 O at 2.06 to 2.16 Å, where Sr had 12 O at 2.76 Å (of which 7 O are now 3.17 to 3.67 Å away), and lies 1.0 Å off the site. At a charge of 0, it has 4 O at 2.04 Å, where Sr had 12 O at 2.76 Å (of which 8 O are now 3.30 to 4.11 Å away), and lies 1.5 Å off the site. At a charge of +5, with one unpaired electron and 75% of the atoms' spin on two O and one Pt, it has 6 O at 1.96 to 2.13 Å, where Sr had 12 O at 2.76 Å (of which 6 O are now 3.11 to 3.54 Å away), and lies 0.9 Å off the site, and one O atom has moved 1.7 Å towards the defect's site, and two O have formed a bond of 1.39 Å. At a charge of +6, with two unpaired electrons and 60% of the atoms' spin on one Pt and two O, it has 8 O at 1.97 to 2.96 Å, where Sr had 12 O at 2.76 Å (of which 4 O are now 3.26 to 3.60 Å away), and lies 0.8 Å off the site, and one O atom has moved 1.7 Å towards the defect's site, and two O have formed a bond of 1.44 Å.", "At a charge of +1 the defect can capture an electron from the conduction-band bottom, which frees 1.74 eV. Its luminescence isn't settled, since in one parabola the forces would account for under half of the relaxation within the cell (as where a bond forms or breaks, or more rarely where one k-point sets the two states' unlike orientations apart in energy). The atoms then move, by 15.9 amu^½ Å in mass-weighted distance. Any error in HSE06's gap passes into these energies. The two charges' structures weren't found in matching places and orientations, and copies that are alike in the crystal can differ in energy in this supercell at its one k-point. So the final state was relaxed again from its copy nearest the initial structure, and ended 0.08 eV higher.", "Where Pt has a partly filled d or f shell, its levels are less sure, since r²SCAN misplaces such a shell. No run was made at a negative charge, since the search stops where PBEsol shows no level of the defect's own for more electrons, so such a state isn't ruled out. That near the valence-band top, and at so high a charge, (+6/+5) may not lie in the gap at all, given the error of the correction for the cell's size. At a charge of +6 the correction for the cell's size is 0.2 eV. It takes the charge as a point, and hasn't been tested here at so high a charge, so what rests on that state is less sure than usual.", "The closed shell at a charge of +4 came out unstable beside a stable open one, from whose structure it may not have been started. So a lower form or spin of it may have been missed, and its energy and levels aren't settled.", "These numbers aren't settled, and are only for information. The charges that came out stable are +6, +5, +2, +1 and 0. With the Fermi level at the valence-band top, the formation energy came out at −2.39 eV at a charge of +4. Counted from the valence-band top, the runs put the level (+5/+2) at 0.77 eV.", "With the Fermi level at the valence-band top, the formation energy is −0.66 eV at a charge of +3. By these runs that charge is never stable.", "O₂ is taken as no richer than at 1000 K and 1 bar, and all else is at 0 K. With the Fermi level less than 0.69 eV above the valence-band top its energy is below zero, so it would form until it had pushed the Fermi level back.", "The level (+6/+5) lies inside r²SCAN's own valence band, and would leave the gap if it moved with that edge to HSE06's. By this method, the last hole at a charge of +6 is bound hardly more deeply, if at all, than one that traps itself in the perfect crystal, which gains perhaps 0.15 eV with its self-interaction avoided. So it may belong or pass to the host, and that charge may not be stable. The charge +1 is stable by only 0.07 eV, which is within this method's error, so it may not be stable at all. Its structure at a charge of +4 isn't described here, and may differ by bonds that are broken or made. In such a compound of Ti, HSE06's gap may be too wide as well as too narrow, and the levels' depths err with it. The edges' error also passes into the formation energies of charged states, and of those with a shallow or localised carrier.", "At a charge of +6 or +5, some of the holes are in a bond between the host's own O atoms. In r²SCAN the lowest such bond that we found in the perfect crystal, calculated likewise, has its own level (+2/0) 0.34 eV above the valence-band top.", "The chemical potentials rest on energies at 0 K in r²SCAN, by our DFT code, of the elements, the host and any competing phases, each relaxed within its symmetry and searched for lower magnetic states in small cells. Those phases were picked from lists of known and predicted crystals by earlier calculations and learned potentials' estimates, so one may have been missed. Unmeasured cells that seem to be only the host with a little of the guest weren't counted."], "on HSE06": ["Our DFT code then relaxed the perfect cell and ten of the defect's structures in HSE06, on the same lattice. The perfect cell's atoms hardly moved. The valence-band top is the perfect cell's highest level, moved by HSE06's step from its k-point to the true top, and the gap of 3.3 eV is HSE06's by our DFT code.", "The study in r²SCAN has these doubts. The closed shell at a charge of +4 came out unstable beside a stable open one, from whose structure it may not have been started. So a lower form or spin of it may have been missed, and its energy and levels aren't settled. The hybrid started only from its structures, so a level beside a charge of +4 isn't settled here either.", "At each structure's end our DFT code searched for a lower electronic state, with the net spin free. The atoms were held in that search, so it can miss a state that is lower only once they have moved. For the states that count it found none more than 0.03 eV lower.", "As the Fermi level rises through the gap, the defect's charge seems to go from +6 to +5, then +2, then 0. (+6/+5) lies 0.05 eV above the valence-band top and 3.28 eV below the conduction-band bottom. (+5/+2) isn't settled, and came out 0.83 eV above the valence-band top and 2.51 eV below the conduction-band bottom. It takes more than one electron at once (negative U), and there the charge +4 lies 0.24 eV higher and +3 lies 1.18 eV higher. (+2/0) lies 1.39 eV above the valence-band top and 1.94 eV below the conduction-band bottom. It takes more than one electron at once, but there the charge +1 lies 0.10 eV higher, so near that a negative U isn't shown. No negative state was found to be stable in the gap.", "Counting from the valence-band top, the study from r²SCAN's energies, in the same gap, has (+6/+5) at 0.28 eV; (+5/+2) at 0.76 eV; (+2/+1) at 1.45 eV; (+1/0) at 1.59 eV. Not all of that study's levels are settled.", "At a charge of +2, it has 5 O at 1.89 to 2.04 Å, where Sr had 12 O at 2.76 Å (of which 7 O are now 3.17 to 3.76 Å away), and lies 1.0 Å off the site. At a charge of 0, it has 4 O at 2.02 Å, where Sr had 12 O at 2.76 Å (of which 8 O are now 3.31 to 4.12 Å away), and lies 1.6 Å off the site. At a charge of +5, with one unpaired electron and 80% of the atoms' spin on two O, it has 6 O at 1.94 to 2.09 Å, where Sr had 12 O at 2.76 Å (of which 6 O are now 3.10 to 3.59 Å away), and lies 1.0 Å off the site, and one O atom has moved 1.8 Å towards the defect's site, and two O have formed a bond of 1.31 Å. At a charge of +6, with two unpaired electrons and 83% of the atoms' spin on three O and one Pt, it has 7 O at 1.94 to 2.78 Å, where Sr had 12 O at 2.76 Å (of which 5 O are now 2.98 to 3.65 Å away), and lies 0.9 Å off the site, and one O atom has moved 1.8 Å towards the defect's site, and two O have formed a bond of 1.32 Å.", "The defect's own relaxation in HSE06 gained 0.34 eV at +6, 0.23 eV at +5, 0.13 eV at +4, 0.14 eV at +3, 0.12 eV at +2, 0.11 eV at +1 and 0.08 eV at 0.", "The following capture's numbers are only for information, and aren't settled, since one of its two states isn't counted as stable. At a charge of +2 the defect can capture an electron from the conduction-band bottom, which frees 1.85 eV. The atoms then move, by 1.7 amu^½ Å in mass-weighted distance, and give 1.32 eV to phonons, so the emission peaks at 0.52 eV. Of that relaxation, 0.42 eV is the correction for the cell's size, mostly for the ions' polarisation beyond it. The motion and its forces are only those within the cell. By the forces that set off that motion, the phonons' mean energy is 80 meV, and so the Huang–Rhys factor is 17. That makes the band 0.76 eV wide at half its height in the cold, and 0.80 eV at 300 K. The two states' parabolas cross 0.05 eV up, which is the classical barrier to capture without light. Any error in HSE06's gap passes into these energies. This capture is at the level (+2/+1), 1.49 eV above the valence-band top and 1.85 eV below the conduction-band bottom. That isn't among the levels above, since the state at a charge of +1 misses being stable by 0.10 eV where it comes nearest. In that state, with one unpaired electron and 89% of the atoms' spin on one Pt and one O, it has 5 O at 2.04 to 2.15 Å, where Sr had 12 O at 2.76 Å (of which 7 O are now 3.19 to 3.73 Å away), and lies 1.0 Å off the site.", "Where Pt has a partly filled d or f shell, its levels are less sure, since its starting structures and spins come from semilocal functionals, and a hybrid too can misplace such a shell. No run was made at a negative charge, since the search stops where PBEsol shows no level of the defect's own for more electrons, so such a state isn't ruled out. That near the valence-band top, and at so high a charge, (+6/+5) may not lie in the gap at all, given the error of the correction for the cell's size. At a charge of +6 the correction for the cell's size is −1.3 eV. It takes the charge as a point, and hasn't been tested here at so high a charge, so what rests on that state is less sure than usual.", "In the study in r²SCAN, the last hole at a charge of +6 is bound hardly more deeply, if at all, than one that traps itself in the perfect crystal, which gains perhaps 0.15 eV with its self-interaction avoided. So it may belong or pass to the host, and that charge may not be stable. In such a compound of Ti, HSE06's gap may be too wide as well as too narrow, and the levels' depths err with it.", "The search can miss holes that are trapped on separate anions, and the hybrid was given a further start for them only where its notes say so, on one choice of atoms. So a state with several holes may lie lower than any here, by some tenths of an eV or more, which would move or add levels on the valence band's side.", "At a charge of +6 or +5, some of the holes are in a bond between the host's own O atoms. In HSE06 the lowest such bond that we found in the perfect crystal, calculated likewise, has its own level (+2/0) 0.53 eV above the valence-band top."], "on DD-RSH-CAM": ["Our DFT code then relaxed the perfect cell and ten of the defect's structures in DD-RSH-CAM, on the same lattice. The perfect cell's atoms hardly moved. The valence-band top is the perfect cell's highest level, moved by DD-RSH-CAM's step from its k-point to the true top, and the gap of 4.3 eV is DD-RSH-CAM's by our DFT code. DD-RSH-CAM's share of exact exchange falls from 100% at short range to 18% at long range, which is the inverse of the crystal's electronic permittivity, and is half way between at 0.3 Å. Where a band edge is made of d levels whose shell isn't full, DD-RSH-CAM's gap can be far too wide: by 1 to 3 eV in the monoxides from MnO to NiO (Liu et al., 2020, J. Phys.: Condens. Matter 32, 015502). In our tests it is 0.7 eV too wide in TiO₂, whose shell is empty, and in LiCoO₂, whose cobalt has no moment, it is 6.5 eV where HSE06 gives 4.2.", "The study in r²SCAN has these doubts. The closed shell at a charge of +4 came out unstable beside a stable open one, from whose structure it may not have been started. So a lower form or spin of it may have been missed, and its energy and levels aren't settled. The hybrid started only from its structures, so a level beside a charge of +4 isn't settled here either.", "At each structure's end our DFT code searched for a lower electronic state, with the net spin free. The atoms were held in that search, so it can miss a state that is lower only once they have moved. For the states that count it found none more than 0.03 eV lower.", "As the Fermi level rises through the gap, the defect's charge seems to go from +6 to +5, then +2, then 0. (+6/+5) lies 0.58 eV above the valence-band top and 3.69 eV below the conduction-band bottom. (+5/+2) isn't settled, and came out 1.30 eV above the valence-band top and 2.97 eV below the conduction-band bottom. It takes more than one electron at once (negative U), and there the charge +4 lies 0.31 eV higher and +3 lies 1.06 eV higher. (+2/0) lies 1.75 eV above the valence-band top and 2.52 eV below the conduction-band bottom. It takes more than one electron at once (negative U), and there the charge +1 lies 0.15 eV higher. No negative state was found to be stable in the gap.", "Counting from the valence-band top, the study from r²SCAN's energies, in HSE06's gap of 3.3 eV, has (+6/+5) at 0.28 eV; (+5/+2) at 0.76 eV; (+2/+1) at 1.45 eV; (+1/0) at 1.59 eV. That puts (+6/+5) 3.05 eV, (+5/+2) 2.57 eV, (+2/+1) 1.88 eV and (+1/0) 1.74 eV below HSE06's conduction-band bottom. Not all of that study's levels are settled.", "At a charge of +2, it has 5 O at 1.88 to 2.02 Å, where Sr had 12 O at 2.76 Å (of which 7 O are now 3.18 to 3.79 Å away), and lies 1.1 Å off the site. At a charge of 0, it has 4 O at 2.02 Å, where Sr had 12 O at 2.76 Å (of which 8 O are now 3.31 to 4.12 Å away), and lies 1.6 Å off the site. At a charge of +5, with one unpaired electron and 88% of the atoms' spin on two O, it has 6 O at 1.92 to 2.09 Å, where Sr had 12 O at 2.76 Å (of which 6 O are now 3.12 to 3.59 Å away), and lies 1.0 Å off the site, and one O atom has moved 1.8 Å towards the defect's site, and two O have formed a bond of 1.29 Å. At a charge of +6, with two unpaired electrons and 67% of the atoms' spin on two O, it has 7 O at 1.95 to 2.79 Å, where Sr had 12 O at 2.76 Å (of which 5 O are now 2.97 to 3.68 Å away), and lies 0.9 Å off the site, and one O atom has moved 1.8 Å towards the defect's site, and two O have formed a bond of 1.30 Å.", "The defect's own relaxation in DD-RSH-CAM gained 0.67 eV at +6, 0.40 eV at +5, 0.21 eV at +4, 0.22 eV at +3, 0.15 eV at +2, 0.11 eV at +1 and 0.11 eV at 0.", "The following capture's numbers are only for information, and aren't settled, since one of its two states isn't counted as stable. At a charge of +2 the defect can capture an electron from the conduction-band bottom, which frees 2.37 eV. The atoms then move, by 1.7 amu^½ Å in mass-weighted distance, and give 1.45 eV to phonons, so the emission peaks at 0.92 eV. Of that relaxation, 0.44 eV is the correction for the cell's size, mostly for the ions' polarisation beyond it. The motion and its forces are only those within the cell. By the forces that set off that motion, the phonons' mean energy is 84 meV, and so the Huang–Rhys factor is 17. That makes the band 0.82 eV wide at half its height in the cold, and 0.85 eV at 300 K. The two states' parabolas cross 0.15 eV up, which is the classical barrier to capture without light. Any error in DD-RSH-CAM's gap passes into these energies. This capture is at the level (+2/+1), 1.90 eV above the valence-band top and 2.37 eV below the conduction-band bottom. That isn't among the levels above, since the state at a charge of +1 misses being stable by 0.15 eV where it comes nearest. In that state, with one unpaired electron and 90% of the atoms' spin on one Pt and one O, it has 5 O at 2.04 to 2.13 Å, where Sr had 12 O at 2.76 Å (of which 7 O are now 3.19 to 3.76 Å away), and lies 1.0 Å off the site.", "Where Pt has a partly filled d or f shell, its levels are less sure, since its starting structures and spins come from semilocal functionals, and a hybrid too can misplace such a shell. No run was made at a negative charge, since the search stops where PBEsol shows no level of the defect's own for more electrons, so such a state isn't ruled out. At a charge of +6 the correction for the cell's size is −1.2 eV. It takes the charge as a point, and hasn't been tested here at so high a charge, so what rests on that state is less sure than usual.", "In the study in r²SCAN, the last hole at a charge of +6 is bound hardly more deeply, if at all, than one that traps itself in the perfect crystal, which gains perhaps 0.15 eV with its self-interaction avoided. So it may belong or pass to the host, and that charge may not be stable.", "The search can miss holes that are trapped on separate anions, and the hybrid was given a further start for them only where its notes say so, on one choice of atoms. So a state with several holes may lie lower than any here, by some tenths of an eV or more, which would move or add levels on the valence band's side.", "At a charge of +6 or +5, some of the holes are in a bond between the host's own O atoms. In DD-RSH-CAM the lowest such bond that we found in the perfect crystal, calculated likewise, has its own level (+2/0) 1.04 eV above the valence-band top.", "No charge more positive than +6 was calculated, though it may reach one, so a level may be missing, and the formation energy too high."]}, "run_times": ["HSE06 single point, with a search for lower states, in our DFT code, 2 runs (60 atoms): 207 to 382 s each on 8 vCPUs (AMD EPYC, Intel Xeon).", "HSE06 relaxation, with a search for lower states, in our DFT code, 11 runs (60 atoms): 83 to 2,801 s each on 8 vCPUs (AMD EPYC, Intel Xeon).", "HSE06 band edges of the host in our DFT code (5 atoms): 6 s on 16 vCPUs (AMD EPYC).", "DD-RSH-CAM single point, with a search for lower states, in our DFT code, 2 runs (60 atoms): 386 to 518 s each on 8 vCPUs (AMD EPYC, Intel Xeon).", "DD-RSH-CAM relaxation, with a search for lower states, in our DFT code, 11 runs (60 atoms): 120 to 10,907 s each on 8 vCPUs (AMD EPYC, Intel Xeon).", "DD-RSH-CAM band edges of the host in our DFT code (5 atoms): 7 s on 16 vCPUs (AMD EPYC).", "HSE06 single point of a reference in our DFT code, 2 runs (1 atoms): 17 s each on 8 vCPUs (AMD EPYC).", "r²SCAN single point, with a search for lower states, in our DFT code, 6 runs (60 atoms): 46 to 141 s each on 8 vCPUs (AMD EPYC, Intel Xeon).", "r²SCAN single point of a reference in our DFT code, 2 runs (1 atoms): 3 to 6 s each on 8 vCPUs (AMD EPYC, Intel Xeon).", "G₀W₀ of the host in our DFT code (5 atoms): 18 s on 16 vCPUs (Intel Xeon).", "G₀W₀ of a doped supercell in our DFT code, 2 runs (60 atoms): 34 to 36 s each on 16 vCPUs (AMD EPYC)."]}